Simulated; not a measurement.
{"formula": "WRu6Al5", "space_group": "Cmmm", "property": "relaxed structure and formation energy", "method": {"name": "r²SCAN", "program": "our DFT code", "known_error": "On alloys and other crystals with few anions or none in our tests, it missed measured formation enthalpies by 0.05 eV per atom and volumes by 1.5% on average. Its competing phases and elements may have used any of our builds. Put on one zero, their energies agreed within 0.13 meV per atom in nine of ten, but about one magnetic run in fifty ended in another state."}, "notes": ["A learned potential took the relaxation's first steps, and DFT finished it. No distortion of lower symmetry was looked for, except any that an order of spins or orbitals brings, so the crystal may be unstable against one.", "The values with spin–orbit coupling rest on a further run, with no atom moved. All the others leave it out.", "The hull is built from a list of measured and predicted phases of these elements, in the same method. Most of those were relaxed by a learned potential and then loosely by DFT, which in a few left the potential's cell as it was.", "In our tests the cohesive energies of 22 transition metals missed by 0.4 eV per atom on average, and a compound carries its elements' errors in proportion.", "The states at the Fermi level are averaged over about 0.1 eV.", "A label such as Ru1 counts that element's sites, in the structure's order.", "The formation energy is relative to bcc W, hcp Ru and fcc Al.", "Our list of phases has no other structure of this formula, so none was compared."], "structure": {"cell": {"a": 4.251, "b": 12.709, "c": 6.013}, "sites": [["W", "2a", 0, 0, 0], ["Ru", "4l", 0, 0.5, 0.2513], ["Ru", "8n", 0, 0.1666, 0.2513], ["Al", "2d", 0, 0, 0.5], ["Al", "4i", 0, 0.332, 0], ["Al", "4j", 0, 0.3344, 0.5]], "relaxed_in": "r²SCAN", "before_relaxation": {"source": "a calculated one from the Alexandria database", "space_group": "Cmmm", "cell": {"a": 4.279, "b": 12.781, "c": 6.068}, "sites": [["W", "2a", 0, 0, 0], ["Ru", "4l", 0, 0.5, 0.2522], ["Ru", "8n", 0, 0.1669, 0.2513], ["Al", "2d", 0, 0, 0.5], ["Al", "4i", 0, 0.3324, 0], ["Al", "4j", 0, 0.3343, 0.5]]}}, "values": {"formation_energy_eV_per_atom": -0.689, "energy_above_hull_meV_per_atom": 0, "cohesive_energy_eV_per_atom": 6.0, "band_gap_eV": 0.0, "states_at_fermi_level_per_eV_per_atom": 0.52, "unenhanced_sommerfeld_coefficient_mJ_per_K2_per_mol_of_atoms": 1.23, "density_g_per_cm3": 9.46, "volume_Å3_per_atom": 13.54, "magnetic_order": "none", "formation_energy_with_spin_orbit_eV_per_atom": -0.685, "band_gap_with_spin_orbit_eV": 0.0, "states_at_fermi_level_with_spin_orbit_per_eV_per_atom": 0.53, "dimensions_of_bonding": 3, "is_polar": false, "nearest_neighbours_Å": {"Ru–Al": 2.58, "W–Ru": 2.6}, "neighbours": {"W": "8 Ru (4 at 2.60 and 4 at 2.61 Å) and 6 Al at 3.01 Å", "Ru1": "6 Al (2 at 2.58, 2 at 2.60 and 2 at 2.62 Å), 2 W at 2.61 Å and 6 Ru (1 at 2.99, 4 at 3.00 and 1 at 3.02 Å)", "Ru2": "7 Al (2 at 2.59, 2 at 2.60 and 3 at 2.61 Å), 1 W at 2.60 Å and 6 Ru (1 at 2.99, 4 at 3.00 and 1 at 3.02 Å)", "Al1": "8 Ru (4 at 2.59 and 4 at 2.60 Å), 4 Al at 2.99 Å and 2 W at 3.01 Å", "Al2": "8 Ru (2 at 2.59, 4 at 2.61 and 2 at 2.62 Å), 4 Al (2 at 2.98 and 2 at 3.01 Å) and 2 W at 3.01 Å", "Al3": "8 Ru (2 at 2.58, 4 at 2.60 and 2 at 2.61 Å) and 6 Al (2 at 2.99, 2 at 3.01 and 2 at 3.02 Å)"}, "lowest_mixture_of_other_formulas": [{"formula": "WRu4Al3", "space_group": "I4/mmm", "share_of_atoms": 0.667, "formation_energy_eV_per_atom": -0.668, "structure_is_by_analogy": true}, {"formula": "RuAl", "space_group": "Pm-3m", "share_of_atoms": 0.333, "formation_energy_eV_per_atom": -0.712, "structure_is_from": "the Materials Project"}], "energy_above_that_mixture_meV_per_atom": -6}, "repeats": [{"of": "relaxation and ground state", "report": ["VASP relaxed WRu₆Al₅ again in r²SCAN, from our DFT code's structure but with its own starting spins, with VASP's own PAW files and energies of the elements. Our DFT code's values are in brackets.", "It has space group Cmmm, with a = 4.251 Å (4.251 Å), b = 12.700 Å (12.709 Å), c = 6.009 Å (6.013 Å), and no atom shifted by more than 0.002 Å within the cell.", "Formation energy: −0.691 eV per atom (−0.689).", "Volume: 13.52 Å³ per atom (13.54).", "Gap: 0.00 eV (0.00)."], "run_times": {"this_calculation": ["The learned potential PET-OMat, finite-difference Hessian to precondition DFT's relaxation, 2 runs (12 atoms): 10 to 11 s each on 4 vCPUs (AMD EPYC)."]}}], "notes_on_the_results": {"notes": ["The relaxed crystal is itself among the listed phases, one from Alexandria.", "No lower state came from starting with parallel spins."]}, "run_times": {"relaxation_and_ground_state": ["The learned potential PET-MAD, first guess at the structure, which DFT may not use (12 atoms): 14 s on 4 vCPUs (Intel Xeon).", "Our DFT code, r²SCAN single point, 5 runs (12 atoms): from 12 s (72 k-points, spin-polarised) to 26 s (540 k-points) on 4 vCPUs (AMD EPYC), summing to 86 s.", "Our DFT code, r²SCAN relaxation (12 atoms, 216 k-points, 5 steps): 9 s on 16 vCPUs (AMD EPYC).", "Our DFT code, r²SCAN single point with band energies (12 atoms, 270 k-points, bands at 220 k-points): 13 s on 16 vCPUs (AMD EPYC).", "Our DFT code, r²SCAN single point with density of states (12 atoms, 144 k-points, 1,152-point k-mesh for the density of states): 10 s on 16 vCPUs (AMD EPYC).", "Our DFT code, r²SCAN+SOC single point with density of states (12 atoms, 144 k-points, 1,152-point k-mesh for the density of states): 32 s on 16 vCPUs (AMD EPYC).", "Together these used 24 vCPU-minutes."]}}